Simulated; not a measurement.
{"formula": "NaLaS2", "space_group": "R-3m", "property": "Bader charges", "method": {"name": "r²SCAN+rVV10, with Bader's analysis of the density", "program": "our DFT code", "known_error": "In our tests on over 100 crystals, our DFT code's and VASP's mean charges of an element differed by 0.01 e in the median, and by about 0.3 e at most, in perchlorates, where our DFT code's match a calculation with all the electrons."}, "notes": ["A Bader charge is not an oxidation state: in a salt it's usually smaller, and in an alloy it also counts how the atoms share the space.", "Our own script averages the atoms' charges, and gives any maximum of the density on a bond between two like atoms of a non-metal or metalloid to those atoms.", "The remaining notes are on the crystal's structure and ground state.", "The gap in r²SCAN+rVV10 is typically 20 to 30% too narrow, by our tests."], "values": {"mean_charges_e": {"Na": 0.87, "La": 1.91, "S": -1.39}, "mean_basin_volumes_Å3": {"Na": 9.6, "La": 21.1, "S": 34.9}}, "structure": {"cell": {"a": 4.208, "c": 19.646}, "sites": [["Na", "3a", 0, 0, 0], ["La", "3b", 0, 0, 0.5], ["S", "6c", 0, 0, 0.2464]], "relaxed_in": "r²SCAN+rVV10", "starting_structure": "a calculated one from the Alexandria database"}, "ground_state": {"method": "r²SCAN+rVV10", "program": "our DFT code", "energy_above_hull_meV_per_atom": 0, "magnetic_order": "none"}, "run_times": {"this_property": ["Our DFT code, r²SCAN+rVV10 single point with Bader charges (4 atoms, 392 k-points): 10 s on 4 vCPUs (Intel Xeon)."]}}